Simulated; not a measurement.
{"formula": "LaNiO2", "space_group": "P4/mmm", "property": "the elastic constants, and the bulk, shear and Young's moduli", "method": {"name": "small strains, starting from the crystal as relaxed in revTPSS", "program": "VASP 6.6.1", "run_in": "revTPSS", "as_run": ["VASP strained the relaxed crystal, in revTPSS."], "in_general": "The cell is strained slightly along each independent direction, its atoms are relaxed, and the elastic constants are read from the stresses, in the ground state's own method and magnetic order. The moduli are Hill's means for a dense polycrystal at 0 K. They say how a perfect crystal gives at first, and nothing of when it yields or breaks. Our DFT code, VASP or ABINIT gives the forces and stresses, and our own scripts fit the constants to them. Outside our DFT code they also relax the atoms, and they correct VASP's stress for its cutoff.", "caveats": ["The ground state's runs didn't search the filling of the open d or f shell, so a state of lower energy, perhaps with a gap, may have been missed."]}, "notes": ["VASP strained the relaxed crystal, in revTPSS."], "values": {"bulk_modulus_in_GPa": 159, "shear_modulus_in_GPa": 73, "Young's_modulus_in_GPa": 189}, "structure": {"cell": {"a": 3.939, "c": 3.348}, "sites": [["La", "1a", 0, 0, 0], ["Ni", "1d", 0.5, 0.5, 0.5], ["O", "2e", 0, 0.5, 0.5]], "relaxed_in": "revTPSS", "starting_structure": "a calculated one from the Materials Project"}, "notes_on_the_results": {"notes": ["Elastic constants in GPa (atoms relaxed under strains of about 2%, x along a and y in the plane of a and b): C₁₁ = 319, C₁₂ = 127, C₁₃ = 77.9, C₃₃ = 247, C₄₄ = 50.4, C₆₆ = 80.0.", "A polycrystal, by Hill's mean: bulk modulus 159 GPa, shear modulus 72.6 GPa, Young's modulus 189 GPa, Poisson's ratio 0.30."]}, "run_times": {"this_calculation": ["The learned potential PET-OMat, finite-difference Hessian to precondition DFT's relaxation, 6 runs (8 atoms): 1 s each on 4 vCPUs (AMD EPYC), summing to 6 s.", "VASP, revTPSS relaxation in a fixed cell for the elastic constants, 6 runs (8 atoms, 13×13×13 k-mesh, spin-polarised, 1 step): 28 min to 2.8 h each on 32 vCPUs (AMD EPYC), summing to 7.8 h.", "Together these used 249 vCPU-hours."]}}